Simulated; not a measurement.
{"formula": "LiBeSb", "space_group": "P6_3mc", "property": "Raman spectrum", "method": {"name": "harmonic modes at Γ, from force constants, Born charges and Raman tensors by perturbation theory in r²SCAN, with Placzek's formula for a powder's areas at 532 nm and 300 K, off resonance", "program": "The DFT code, with our own scripts for the modes, their symmetries and their areas", "known_error": "In our tests on 40 insulators, half of 110 measured Raman lines were met within 1.4%, and nine in ten within 7%; the line of largest area was the one that is measured strongest in 8 of 10 crystals (whose spectra we took from memory), and no efficiency was set against a measured one."}, "notes": ["Strongest means of largest area. Widths aren't calculated, and a narrow line may stand taller.", "Only a few kinds of bond are examined in naming a mode's motion, so it may also stretch others.", "Polar modes are given at their transverse frequencies, with only the Raman area that is scattered within about 15 cm⁻¹ of those. Their longitudinal and oblique waves scatter at other frequencies, and are left out of the lines, the total and the shares.", "Stability away from Γ wasn't calculated.", "The values leave out spin–orbit coupling.", "The remaining notes are on the crystal's structure and ground state.", "A real form can lie above another if it is made at high pressure or temperature. DFT can also misrank two forms, as r²SCAN puts rutile above anatase, and hcp Co above bcc.", "With spin–orbit coupling a gap in r²SCAN is usually too narrow, so it needn't be nearer the real one than the gap without."], "caution": "Some of these results are doubtful; see the notes after them.", "values": {"lines_allowed_by_symmetry": 7, "strongest_line_cm-1": 375, "strongest_line_percent_of_area": 74, "strongest_line_efficiency_1e-9_per_cm_per_sr": 2900, "total_efficiency_1e-9_per_cm_per_sr": 4000, "lines": [{"frequency_cm-1": 96, "symmetry": "E2", "area_percent_of_strongest": 2, "kinetic_energy_and_motion": "Sb 96%"}, {"frequency_cm-1": 221, "symmetry": "A1", "area_percent_of_strongest": 6, "kinetic_energy_and_motion": "Li 95%"}, {"frequency_cm-1": 254, "symmetry": "E2", "area_percent_of_strongest": 8, "kinetic_energy_and_motion": "Li 92%"}, {"frequency_cm-1": 274, "symmetry": "E1", "area_percent_of_strongest": 2, "kinetic_energy_and_motion": "Li 88%"}, {"frequency_cm-1": 375, "symmetry": "A1", "area_percent_of_strongest": 100, "kinetic_energy_and_motion": "Be 93%; stretches Be–Sb"}, {"frequency_cm-1": 441, "symmetry": "E2", "area_percent_of_strongest": 14, "kinetic_energy_and_motion": "Be 90%; stretches Be–Sb"}, {"frequency_cm-1": 457, "symmetry": "E1", "area_percent_of_strongest": 4, "kinetic_energy_and_motion": "Be 90%; stretches Be–Sb"}], "optical_modes_by_where_symmetry_allows_them": {"Raman": "3E2", "Raman and infrared": "2A1 + 2E1", "neither Raman nor infrared": "3B1"}, "mean_electronic_permittivity": 11.73}, "structure": {"cell": {"a": 4.162, "c": 6.768}, "sites": [["Li", "2a", 0, 0, 0], ["Be", "2b", "1/3", "2/3", 0.1484], ["Sb", "2b", "1/3", "2/3", 0.7649]], "relaxed_in": "r²SCAN", "starting_structure": "a measured one from the Crystallography Open Database"}, "ground_state": {"method": "r²SCAN", "program": "dft", "energy_above_hull_meV_per_atom": 15, "magnetic_order": "none"}, "notes_on_the_results": {"notes": ["In the vibration at 375 cm⁻¹, with the largest move of an atom taken as 0.1 Å, the first-order changes of length include −0.03 to +0.11 Å for Be–Sb (2.53 to 2.60 Å long, and changing most at 2.60).", "With a least direct gap of only 1.50 eV in r²SCAN, the Raman strengths are rough, and in our test a gap of 1.2 eV gave ZnO the wrong strongest line. They grow fast as a gap narrows, so any error in the gap shows in them, and a laser of 2.33 eV that is near the real gap, or above it, gives other strengths, by resonance.", "The remaining notes are on the crystal's structure and ground state.", "The crystal lies 15 meV per atom above another structure of this formula, one from the Materials Project in space group F-43m.", "Without spin–orbit coupling, a narrow gap in r²SCAN of a compound of Sb, Te, Hg or Tl can be too wide as well as too narrow."]}, "run_times": {"this_property": ["r²SCAN DFPT Γ-point phonons, permittivity and Born charges with their ground state (6 atoms, 320 k-points, 847-point k-mesh for the density and further k-points of its own for the field's response): 16 s on 16 vCPUs (AMD EPYC).", "r²SCAN DFPT Raman tensors and χ⁽²⁾ with their ground state (6 atoms, 144 k-points, 1,352-point k-mesh for the density and further k-points of its own for the field's response): 2.3 min on 16 vCPUs (AMD EPYC).", "Together these used 41 vCPU-minutes."]}}